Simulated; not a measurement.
{"formula": "NaPbLaBr6", "space_group": "P-31c", "property": "band gap", "method": {"name": "HSE06, without phonons or spin–orbit coupling, but for the values that name the coupling", "program": "dft", "known_error": "In our tests on ten halides of Tl or Pb, HSE06 without spin–orbit coupling missed the measured gap by 0.3 eV on average, either way."}, "notes": ["The change that spin–orbit coupling makes to the gap is from HSE06 made self-consistent with it.", "In our tests on five halides of Tl or Pb, HSE06's gap with the coupling was 0.4 to 1.0 eV narrower than the measured one."], "values": {"band_gap_eV": 4.22, "gap_type": "indirect", "valence_top_at": "Γ", "conduction_bottom_at": "M", "least_direct_gap_eV": 4.48, "least_direct_gap_at": "Γ", "band_gap_with_spin_orbit_eV": 3.49, "least_direct_gap_with_spin_orbit_eV": 3.61}, "structure": {"cell": {"a": 7.389, "c": 13.092}, "sites": [["Na", "2c", "1/3", "2/3", 0.25], ["Pb", "2b", 0, 0, 0], ["La", "2d", "2/3", "1/3", 0.25], ["Br", "12i", -0.0028, 0.3438, 0.624]], "relaxed_in": "r²SCAN+rVV10", "starting_structure": "a calculated one from the Alexandria database"}, "ground_state": {"method": "r²SCAN+rVV10", "program": "dft", "energy_above_hull_meV_per_atom": 68, "band_gap_eV": 3.76, "band_gap_with_spin_orbit_eV": 3.03, "magnetic_order": "none"}, "run_times": {"this_property": ["HSE06 single point with band energies, 2 runs (18 atoms, 12 k-points): 17 s (bands at 1 k-point) and 28 s (bands at 5 k-points) on 16 vCPUs (Intel Xeon).", "HSE06+SOC single point with band energies (18 atoms, 12 k-points, bands at 1 k-point): 2.1 min on 32 vCPUs (Intel Xeon).", "Together these used 79 vCPU-minutes."]}}